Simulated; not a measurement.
{"material": "amorphous SiO₂/largely crystalline HfO₂ with an oxide layer of 75% Ta and 25% B", "family": "dipole layers between amorphous silica and largely crystalline hafnia", "design": {"dopant": "Ta", "codopant": "B", "share": 25}, "added_cations_1e14_per_cm2": {"B": 1.81, "Ta": 5.44}, "method": "Learned potentials made this structure. NEP89 quenched the two films, and PET-MAD relaxed them, and then, with every mass set to 25 u, melted the middle of the stack at 5000 K, held it at 3200 K for 4.5 ps, cooled it to 1400 K in 9 ps and then to 100 K, and relaxed it. r²SCAN at 500 eV (PAW, Γ point, dipole correction) then relaxed it for up to 12 steps, towards 0.12 eV/Å. Atoms tagged 0 stayed where the potentials put them, and those tagged 2 moved as one body. The undoped stacks' and crystalline oxides' values were calculated beforehand in the DFT code, with the same PAW files. A threshold shift is the vacuum step of a blank, which is the same stack with a layer of HfO₂, less this stack's.", "check_against_measurements": "This method missed its check: for six elements, differences between mean shifts were 0.32 V off, where 0.25 was allowed and predicting no change gives 0.44. That supports a large change's direction, and not its size. The other quantities are unchecked.", "limits": "There is no silicon channel, gate metal or fixed charge, and the layer was put at the interface by hand. The potentials have no explicit long-range electrostatics. PET-MAD's energies favour large dipoles more than r²SCAN's do, so it probably exaggerates differences between layers. The slab's free faces can set its gap. The melt's height is fixed by an assumed volume for each oxide, which the added thickness mostly repeats.", "note": "This is one small glass. Its step scatters from glass to glass by 0.6 to 1.2 V, depending on the layer, so only the mean of many is a prediction. A state's shares are as the DFT code divides it among the atoms, and another division would give other shares.", "zero_of_the_shifts": "The blank only adds HfO₂ to HfO₂, which should shift nothing, yet its vacuum step lies 0.26 ± 0.05 V from that of the stack with no layer, for an unknown cause. So the zero of these shifts is unsure by about that much, and those from the blank were mostly more negative than the measured ones. This layer's mean shift is negative from the blank and positive from the stack with no layer, so the calculation doesn't show which way it moves a threshold.", "threshold_shift_of_all_cells_V": {"mean": -0.189, "standard_error": 0.071, "cells": 127, "mean_from_the_stack_with_no_layer": 0.075}, "r2SCAN": {"vacuum_step_hafnia_less_silica_eV": -1.292, "slab_gap_eV": 3.812, "highest_filled_state_shares": {"Si": 0.0, "O": 0.96, "Hf": 0.04, "Ta": 0.0, "B": 0.0}, "lowest_empty_state_shares": {"Si": 0.0, "O": 0.38, "Hf": 0.15, "Ta": 0.46, "B": 0.0}, "threshold_shift_V": -0.56, "largest_force_left_eV_per_angstrom": 0.262, "dopants": {"B": {"effective_coordination_number": 2.98, "oxygen_bond_angstrom": 1.367, "share_of_its_oxygens_on_Si": 0.5, "share_of_its_oxygens_on_Hf": 0.33}, "Ta": {"effective_coordination_number": 5.01, "oxygen_bond_angstrom": 1.937, "share_of_its_oxygens_on_Si": 0.17, "share_of_its_oxygens_on_Hf": 0.52}}, "Si_O_Si_bridges": 44, "oxygens_on_one_Si": 8, "O_O_bonds": 0}, "structure_from_the_learned_potentials": {"cell_angstrom": [10.5, 10.5, 29.0], "elements": "Si Si Si O O O O O Si O O O O O O O O O Si O Si O O O Si O O O O O Si O Si O O Si Si O Si Si Si O O O Si O O O Si O O Si O Si Si O O O O O O O O Si O O O Si Si O Si Si Hf O O Hf Hf O Hf O O O O O O Hf O Hf O Hf Hf O O Hf Hf O O O O Hf O O Hf O O O O Hf Hf Hf O Hf O O O O O Hf O O O O O Hf O Hf Hf O Hf O O O Hf O Hf O O O O O Hf O O O O O O Ta B O O O Ta B O Ta O O O O O O Ta O O O Ta O O Ta", "tags": "10100011001001011011010010101011010110001111011001101101000110010101100012212221222112122222121212221112112111221111212111212122111122222121112111111111111111111111111111", "positions_angstrom": [[6.034, 7.808, 10.962], [5.356, 6.507, 5.638], [5.487, 1.733, 9.016], [4.18, 5.397, 5.478], [1.628, 4.806, 5.406], [1.114, 8.47, 7.572], [3.354, 1.584, 12.073], [4.96, 3.825, 12.031], [8.049, 5.33, 5.85], [6.78, 2.412, 8.303], [7.936, 0.59, 12.179], [6.089, 2.103, 5.786], [2.906, 4.525, 7.702], [8.893, 6.237, 13.626], [0.042, 10.028, 5.774], [8.076, 2.964, 10.907], [6.215, 6.23, 11.358], [6.75, 5.894, 5.045], [2.947, 5.588, 8.968], [7.247, 8.667, 11.548], [1.043, 8.726, 5.98], [5.732, 8.041, 9.4], [2.514, 9.02, 5.421], [9.442, 9.755, 8.107], [0.156, 1.665, 9.284], [4.476, 9.098, 7.325], [4.646, 8.23, 11.671], [7.927, 3.803, 6.359], [1.547, 5.629, 9.813], [8.487, 1.21, 6.556], [9.237, 3.933, 10.31], [1.556, 1.34, 10.023], [0.017, 8.71, 8.73], [10.208, 4.495, 11.475], [3.513, 2.834, 5.765], [2.327, 0.638, 11.254], [7.917, 1.328, 10.739], [0.571, 7.324, 5.32], [4.574, 1.642, 6.138], [4.758, 7.742, 8.158], [3.789, 2.949, 11.328], [9.333, 0.959, 9.977], [4.408, 2.562, 9.883], [1.28, 0.491, 17.648], [0.358, 5.767, 5.759], [10.317, 3.221, 9.339], [0.662, 9.097, 10.156], [5.62, 6.753, 7.221], [9.351, 6.058, 8.285], [2.361, 3.727, 11.314], [8.656, 5.098, 9.385], [4.083, 9.208, 5.744], [4.093, 5.406, 10.147], [1.266, 4.919, 11.272], [9.804, 0.37, 6.978], [9.674, 7.395, 9.086], [4.896, 7.964, 5.019], [0.142, 5.61, 7.38], [4.504, 1.344, 7.742], [6.444, 0.885, 10.093], [4.087, 6.016, 12.916], [0.369, 1.413, 7.682], [4.37, 0.25, 5.32], [4.847, 5.4, 11.622], [9.456, 5.36, 5.024], [10.323, 8.203, 12.607], [3.315, 7.041, 8.325], [0.904, 8.97, 11.756], [7.284, 9.733, 12.797], [8.207, 6.273, 7.171], [3.06, 4.377, 6.078], [7.349, 2.369, 6.767], [4.6, 7.291, 19.273], [9.873, 5.248, 23.924], [6.377, 8.055, 23.98], [8.049, 2.037, 19.381], [1.127, 9.206, 23.549], [9.875, 10.498, 23.926], [8.124, 3.956, 23.554], [10.486, 3.844, 14.304], [1.125, 7.736, 22.158], [1.124, 5.212, 21.966], [2.874, 5.248, 23.92], [5.197, 3.505, 16.564], [6.466, 3.662, 19.582], [2.875, 1.372, 22.45], [10.492, 6.32, 19.799], [8.127, 9.205, 23.553], [6.372, 2.806, 23.981], [6.374, 1.369, 22.455], [1.125, 3.956, 23.548], [8.123, 2.485, 22.167], [6.166, 0.785, 15.847], [2.876, 6.622, 22.45], [7.695, 5.136, 19.879], [4.634, 10.462, 21.968], [6.458, 1.114, 20.366], [2.876, 8.058, 23.976], [4.63, 5.212, 21.968], [4.626, 3.956, 23.551], [0.519, 8.003, 17.628], [6.318, 6.565, 20.359], [1.538, 7.909, 19.448], [8.126, 7.735, 22.164], [6.968, 5.257, 15.275], [2.858, 1.412, 20.424], [8.124, 5.209, 21.97], [5.096, 9.718, 15.249], [8.558, 9.484, 19.916], [6.701, 6.541, 16.673], [4.628, 7.736, 22.162], [9.873, 1.37, 22.453], [5.243, 5.891, 17.968], [2.895, 4.206, 19.239], [8.21, 0.21, 18.535], [7.83, 2.59, 17.413], [8.124, 10.46, 21.971], [1.154, 0.542, 19.792], [6.374, 5.246, 23.927], [2.642, 9.564, 19.759], [9.512, 5.006, 16.206], [2.934, 6.754, 20.338], [1.124, 10.461, 21.966], [4.561, 0.294, 19.819], [9.878, 8.058, 23.976], [2.074, 8.97, 16.376], [4.629, 9.206, 23.551], [1.123, 2.485, 22.159], [0.946, 4.396, 19.628], [5.81, 9.935, 13.409], [5.846, 8.201, 16.168], [9.278, 3.799, 19.786], [6.376, 6.62, 22.454], [4.626, 2.487, 22.161], [9.874, 6.621, 22.452], [6.376, 10.496, 23.929], [2.876, 10.499, 23.919], [0.879, 2.452, 18.782], [2.873, 2.808, 23.974], [0.425, 9.121, 15.176], [4.663, 3.669, 18.516], [2.999, 7.824, 17.912], [9.876, 2.808, 23.978], [9.699, 1.152, 20.381], [8.23, 9.134, 13.988], [0.763, 5.205, 17.737], [2.363, 8.225, 12.042], [6.675, 2.534, 15.994], [3.469, 8.809, 11.453], [1.204, 0.0, 12.237], [2.697, 4.896, 15.115], [8.564, 7.775, 18.902], [8.685, 4.656, 14.53], [1.176, 1.864, 17.553], [8.726, 7.43, 16.194], [9.692, 6.655, 17.726], [0.023, 9.25, 19.922], [0.799, 6.528, 15.031], [7.98, 5.586, 17.989], [4.615, 1.73, 18.481], [3.417, 10.324, 16.032], [3.307, 9.94, 10.7], [2.562, 6.422, 13.983], [3.158, 7.996, 14.888], [5.401, 9.07, 19.258], [1.303, 2.704, 16.477], [9.677, 7.971, 14.418], [7.696, 2.967, 14.432], [1.477, 5.881, 12.524], [0.941, 4.466, 15.796]]}, "structure_after_r2SCAN": {"cell_angstrom": [10.5, 10.5, 29.0], "elements": "Si Si Si O O O O O Si O O O O O O O O O Si O Si O O O Si O O O O O Si O Si O O Si Si O Si Si Si O O O Si O O O Si O O Si O Si Si O O O O O O O O Si O O O Si Si O Si Si Hf O O Hf Hf O Hf O O O O O O Hf O Hf O Hf Hf O O Hf Hf O O O O Hf O O Hf O O O O Hf Hf Hf O Hf O O O O O Hf O O O O O Hf O Hf Hf O Hf O O O Hf O Hf O O O O O Hf O O O O O O Ta B O O O Ta B O Ta O O O O O O Ta O O O Ta O O Ta", "tags": "10100011001001011011010010101011010110001111011001101101000110010101100012212221222112122222121212221112112111221111212111212122111122222121112111111111111111111111111111", "positions_angstrom": [[6.01, 7.859, 10.99], [5.356, 6.507, 5.638], [5.477, 1.749, 9.016], [4.18, 5.397, 5.478], [1.628, 4.806, 5.406], [1.114, 8.47, 7.572], [3.334, 1.642, 12.074], [4.934, 3.875, 12.035], [8.049, 5.33, 5.85], [6.78, 2.412, 8.303], [7.963, 0.642, 12.151], [6.089, 2.103, 5.786], [2.906, 4.525, 7.702], [8.701, 6.444, 13.679], [0.042, 10.028, 5.774], [8.05, 2.987, 10.871], [6.181, 6.278, 11.374], [6.75, 5.894, 5.045], [2.934, 5.592, 8.961], [7.218, 8.721, 11.58], [1.043, 8.726, 5.98], [5.704, 8.056, 9.419], [2.514, 9.02, 5.421], [9.442, 9.755, 8.107], [0.15, 1.693, 9.271], [4.476, 9.098, 7.325], [4.638, 8.308, 11.706], [7.927, 3.803, 6.359], [1.525, 5.634, 9.787], [8.487, 1.21, 6.556], [9.217, 3.947, 10.288], [1.551, 1.391, 10.012], [0.017, 8.71, 8.73], [10.169, 4.523, 11.462], [3.513, 2.834, 5.765], [2.31, 0.699, 11.254], [7.907, 1.354, 10.711], [0.571, 7.324, 5.32], [4.574, 1.642, 6.138], [4.758, 7.742, 8.158], [3.771, 2.999, 11.322], [9.318, 0.989, 9.939], [4.412, 2.595, 9.885], [1.426, 0.774, 17.664], [0.358, 5.767, 5.759], [10.308, 3.25, 9.322], [0.677, 9.115, 10.14], [5.62, 6.753, 7.221], [9.351, 6.058, 8.285], [2.334, 3.768, 11.324], [8.632, 5.109, 9.371], [4.083, 9.208, 5.744], [4.072, 5.42, 10.143], [1.237, 4.959, 11.261], [9.804, 0.37, 6.978], [9.68, 7.393, 9.087], [4.896, 7.964, 5.019], [0.142, 5.61, 7.38], [4.504, 1.344, 7.742], [6.429, 0.894, 10.087], [4.043, 6.08, 12.899], [0.369, 1.413, 7.682], [4.37, 0.25, 5.32], [4.814, 5.446, 11.624], [9.456, 5.36, 5.024], [10.28, 8.285, 12.574], [3.315, 7.041, 8.325], [0.888, 9.031, 11.744], [7.292, 9.818, 12.801], [8.207, 6.273, 7.171], [3.06, 4.377, 6.078], [7.349, 2.369, 6.767], [4.74, 7.653, 19.221], [9.997, 5.661, 23.958], [6.5, 8.468, 24.014], [8.102, 2.442, 19.306], [1.25, 9.619, 23.583], [9.999, 10.911, 23.959], [8.248, 4.369, 23.587], [10.572, 4.0, 14.15], [1.249, 8.15, 22.192], [1.247, 5.625, 22.0], [2.998, 5.662, 23.954], [5.056, 3.82, 16.562], [6.498, 4.018, 19.608], [2.999, 1.786, 22.484], [10.66, 6.717, 19.811], [8.251, 9.618, 23.587], [6.496, 3.219, 24.014], [6.498, 1.782, 22.489], [1.248, 4.37, 23.582], [8.246, 2.898, 22.201], [6.269, 1.261, 15.822], [3.0, 7.036, 22.484], [7.712, 5.478, 19.932], [4.757, 10.875, 22.001], [6.613, 1.464, 20.383], [3.0, 8.472, 24.009], [4.754, 5.626, 22.002], [4.749, 4.369, 23.584], [0.645, 8.36, 17.633], [6.426, 6.97, 20.379], [1.694, 8.308, 19.465], [8.249, 8.148, 22.198], [6.934, 5.164, 15.34], [2.977, 1.819, 20.458], [8.248, 5.622, 22.004], [5.403, 10.079, 15.348], [8.718, 10.019, 19.981], [6.813, 6.669, 16.582], [4.751, 8.15, 22.196], [9.996, 1.783, 22.487], [5.382, 6.192, 17.967], [2.904, 4.6, 19.148], [8.349, 0.627, 18.498], [7.754, 3.051, 17.386], [8.248, 10.873, 22.004], [1.29, 0.922, 19.832], [6.498, 5.66, 23.961], [2.789, 9.961, 19.795], [9.401, 4.975, 16.051], [3.112, 7.191, 20.359], [1.247, 10.875, 22.0], [4.677, 0.646, 19.859], [10.002, 8.471, 24.01], [2.162, 9.244, 16.322], [4.752, 9.619, 23.585], [1.246, 2.898, 22.193], [0.96, 4.748, 19.543], [5.832, 10.085, 13.431], [5.991, 8.357, 16.084], [9.326, 4.165, 19.787], [6.5, 7.033, 22.488], [4.749, 2.9, 22.195], [9.998, 7.034, 22.486], [6.499, 10.909, 23.963], [3.0, 10.912, 23.953], [0.935, 2.76, 18.757], [2.997, 3.222, 24.008], [0.454, 9.258, 15.15], [4.688, 4.001, 18.494], [3.118, 8.201, 17.916], [9.999, 3.221, 24.012], [9.782, 1.508, 20.393], [8.231, 9.277, 14.013], [0.624, 5.499, 17.676], [2.349, 8.305, 12.084], [6.663, 3.073, 15.917], [3.459, 8.878, 11.487], [1.17, 0.065, 12.213], [2.633, 5.089, 15.138], [8.699, 8.255, 18.984], [8.77, 4.712, 14.321], [1.225, 2.126, 17.542], [8.802, 7.62, 16.219], [9.725, 7.138, 17.866], [0.175, 9.644, 19.936], [0.66, 6.624, 14.915], [8.092, 5.977, 18.058], [4.712, 2.06, 18.516], [3.584, 10.484, 15.855], [3.29, 9.995, 10.718], [2.509, 6.536, 13.941], [2.989, 8.051, 14.917], [5.499, 9.448, 19.213], [1.259, 2.916, 16.436], [9.699, 8.099, 14.41], [7.719, 3.116, 14.257], [1.424, 5.967, 12.469], [0.845, 4.656, 15.76]]}, "run_times": ["melt and quench of 2 cells with the learned potential PET-MAD, 64 runs (170 atoms): 2,229 to 7,857 s each on 4 vCPUs (AMD EPYC, Intel Xeon).", "r²SCAN relaxation, 128 runs (170 atoms): 117 to 1,176 s each on 16 vCPUs (AMD EPYC, Intel Xeon).", "HSE06 single point, 4 runs (170 atoms): 427 to 1,407 s each on 16 vCPUs (AMD EPYC, Intel Xeon)."]}